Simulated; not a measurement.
{"formula": "ErAsSe", "space_group": "Pnma", "property": "lattice thermal conductivity", "of": {"temperature_K": 600}, "method": {"name": "the phonons' Boltzmann equation with three-phonon, four-phonon and isotope scattering but none by electrons, and wave-like tunnelling between branches, on forces from r²SCAN", "program": "Our DFT code, phono3py 4.13 and FourPhonon 1.3, with our own scripts for the force constants", "known_error": "In our test of r²SCAN near 300 K on 44 crystals that are bonded in three dimensions, it lay typically 13% above single crystals' measured values and 50% above polycrystals', and one in ten was off by a factor of 2. None of those was a metal or a magnet, or held hydrogen."}, "notes": ["The crystal is taken as perfectly ordered, and any mixing of its elements on one kind of site, as in a solid solution, would usually lower the conductivity, and greatly if their masses differ widely.", "The conductivity is a mean over directions, for the perfect lattice as it is at 0 K, whether or not that survives to this temperature.", "The force constants were fitted to the forces in 118 randomly displaced supercells, without the long-range forces of Born charges, which need a gap.", "In r²SCAN the crystal has no gap, or one of under 0.1 eV. Heat that electrons carry, which is most of a good metal's, is left out, and so is their scattering of phonons. In our test, InAs, InSb and black phosphorus, whose calculated gaps are under 0.1 eV, came within 13% of their measured conductivities. Cu, TiC and θ-TaN came within 15% of the lattice's part in published calculations that have that scattering, but W was 4 times as high. Al was about 2 to 3.5 times as high as published even without it. TiN, HfN, TaC and NbC, which were checked for their high values, were 4 to 9 times as high as published lattice parts.", "The strongest bonds set the cubic forces' share, which says little of a loosely held atom.", "The carriers' medians are weighted by the heat that each mode carries, and that of the free path needn't be the product of the other two. These medians follow whichever modes still carry the heat, so more scattering can raise them.", "The carriers' speed along a direction is only its part that way, and the figures that name no direction are of the mean.", "Branches are counted from the lowest at each wavevector.", "The phonons' mesh has 765 wavevectors, and a listed mode's share of the heat is that of all its equivalent wavevectors together. The modes nearest Γ also stand for the longer waves that the mesh misses, so their shares, and those of the lowest frequencies, depend on the mesh.", "Tunnelling between branches is in the conductivity, and is left out of the shares of the heat and of the medians.", "The 4f levels of Er, which scatter phonons and hold heat in a real crystal, are left out.", "The heat capacity and the diffusivity too are the vibrations' alone.", "The supercells' electrons are smeared by 0.2 eV, which weakens any anomaly that comes from the Fermi surface.", "Wavevectors q are in the reciprocal axes of the conventional cell.", "Our tests of these vibrations against measurement had no crystal with a partly filled 4f shell in the core.", "The remaining notes are on the crystal's structure and ground state.", "Er is calculated as trivalent, with its 4f electrons held in the core, so their moment and levels are left out. Its PAW file is pslibrary's, regenerated with an added f projector that was set by agreement with VASP."], "caution": "Some of these results are doubtful; see the notes after them.", "values": {"conductivity_W_per_m_K": 2.7, "conductivity_by_axis_W_per_m_K": {"a": 1.3, "b": 3.6, "c": 3.2}, "isotopically_pure_conductivity_W_per_m_K": 2.7, "conductivity_in_100_nm_grains_W_per_m_K": 2.3, "conductivity_by_axis_within_one_100_nm_grain_W_per_m_K": {"a": 1.0, "b": 3.2, "c": 2.8}, "frequency_below_which_heat_is_carried_in_100_nm_grains_cm-1": {"50%": 83, "90%": 149}, "percent_of_heat_by_the_lowest_three_branches_in_100_nm_grains": 28, "lattice_thermal_diffusivity_mm2_per_s": 1.4, "isochoric_heat_capacity_MJ_per_m3_K": 1.89, "heat_carriers": {"median_free_path_nm": 7.9, "median_speed_km_per_s": 2.0, "median_lifetime_ps": 4.3, "percent_of_heat_capacity_that_carries_half_the_heat": 4.9}, "heat_carriers_along_the_best_direction": {"median_speed_km_per_s": 1.5, "median_lifetime_ps": 4.1, "percent_of_heat_capacity_that_carries_half_the_heat": 3.7}, "heat_carriers_along_the_worst_direction": {"median_speed_km_per_s": 1.5, "median_lifetime_ps": 5.9, "percent_of_heat_capacity_that_carries_half_the_heat": 0.49}, "frequency_below_which_heat_is_carried_cm-1": {"50%": 76, "90%": 142}, "percent_of_heat_by_frequency_cm-1": {"0 to 20": 5, "20 to 40": 17, "40 to 60": 15, "60 to 80": 16, "80 to 100": 13, "100 to 120": 16, "120 to 140": 7, "140 to 160": 3, "160 to 180": 3, "over 180": 4}, "percent_of_heat_by_branch": {"1": 11, "2": 11, "3": 11, "4": 5, "5": 10, "6": 4, "7 to 36": 48}, "modes_that_carry_the_most_heat": [{"branch": 3, "at": "q = (0, 0, 1/15)", "equivalent_wavevectors": 2, "frequency_cm-1": 24, "speed_km_per_s": 4.2, "lifetime_ps": 25, "percent_of_heat": 1.4}, {"branch": 3, "at": "q = (0, 1/17, 0)", "equivalent_wavevectors": 2, "frequency_cm-1": 23, "speed_km_per_s": 4.4, "lifetime_ps": 27, "percent_of_heat": 1.4}, {"branch": 5, "at": "q = (1/3, 1/17, 1/15)", "equivalent_wavevectors": 8, "frequency_cm-1": 42, "speed_km_per_s": 4.1, "lifetime_ps": 8.1, "percent_of_heat": 1.4}, {"branch": 5, "at": "q = (1/3, 1/17, 0)", "equivalent_wavevectors": 4, "frequency_cm-1": 33, "speed_km_per_s": 3.9, "lifetime_ps": 13, "percent_of_heat": 1.2}, {"branch": 3, "at": "q = (1/3, 0, 0)", "equivalent_wavevectors": 2, "frequency_cm-1": 27, "speed_km_per_s": 4.0, "lifetime_ps": 18, "percent_of_heat": 1.1}, {"branch": 5, "at": "q = (1/3, 0, 1/15)", "equivalent_wavevectors": 4, "frequency_cm-1": 35, "speed_km_per_s": 3.8, "lifetime_ps": 13, "percent_of_heat": 1.1}, {"branch": 1, "at": "q = (1/3, 1/17, 1/15)", "equivalent_wavevectors": 8, "frequency_cm-1": 24, "speed_km_per_s": 2.4, "lifetime_ps": 18, "percent_of_heat": 1.0}, {"branch": 2, "at": "q = (0, 1/17, 1/15)", "equivalent_wavevectors": 4, "frequency_cm-1": 19, "speed_km_per_s": 2.5, "lifetime_ps": 30, "percent_of_heat": 0.9}], "heat_capacity_weighted_anharmonic_linewidth_percent_of_frequency": 1.8, "cubic_forces_at_classical_thermal_displacements_percent_of_harmonic": 24, "four_phonon_percent_of_heat_carrying_phonons_scattering": 15, "tunnelling_percent_of_conductivity": 5}, "structure": {"cell": {"a": 17.328, "b": 3.862, "c": 3.896}, "sites": [["Er", "4c", 0.1397, 0.25, 0.2353], ["As", "4c", 0.0016, 0.25, 0.7154], ["Se", "4c", 0.3124, 0.25, 0.2376]], "relaxed_in": "r²SCAN", "starting_structure": "a calculated one from the Materials Project"}, "ground_state": {"method": "r²SCAN", "program": "our DFT code", "energy_above_hull_meV_per_atom": 0, "magnetic_order_without_4f_moments": "none"}, "notes_on_the_results": {"notes": ["The conductivity would be 22% higher without four-phonon scattering, and 3% lower in the relaxation-time approximation.", "Our own correction for the longest sound waves, which phono3py's mesh samples poorly, gives 6% of the conductivity.", "The grains' walls are taken to scatter every phonon. The conductivity in grains includes 0.15 W/(m K) of tunnelling, which was calculated again with the walls' scattering added to the modes' widths. The values by axis within one grain include tunnelling.", "Tunnelling isn't calculated again for the mean values without four-phonon scattering and with one isotope of each element, but is held at 0.15 W/(m K).", "By the fitted force constants, the lowest optical mode at Γ is 38 cm⁻¹, moving the atoms mostly along b, with 68% of its kinetic energy on Er and 32% on Se; and the lowest mode of the waves that double the cell, at q = (1/2, 0, 0), is 22 cm⁻¹, moving the atoms mostly along b, with 54% of its kinetic energy on Er, 25% on Se and 21% on As. Under 40 cm⁻¹ the fit can be off by tens of cm⁻¹, and can hide a weak instability. A mode can be low because its atoms are heavy, so these shares needn't show which atom is held most loosely.", "A separate calculation of its harmonic spectrum, by frozen waves, found no imaginary mode at its own wavevectors.", "The remaining notes are on the crystal's structure and ground state.", "The ground state's bands, in r²SCAN, touch or overlap only slightly, and that functional can close a real gap."]}, "run_times": {"this_property": ["Drawing of randomly displaced supercells: 2 s on 4 vCPUs (Intel Xeon).", "Our DFT code, r²SCAN single point, 122 runs: from 26 s (36 atoms, 30 k-points) to 2.3 min (60 atoms, 42 k-points) on 16 vCPUs (AMD EPYC), summing to 2.4 h.", "phono3py and FourPhonon, phonon Boltzmann transport with three-phonon scattering and randomly sampled four-phonon processes, after a fit of force constants to given forces (12 atoms, 765 three-phonon q-points): 5.7 min on 16 vCPUs (AMD EPYC).", "Together these used 40 vCPU-hours."]}}